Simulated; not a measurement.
{"formula": "Ba2RhSbN", "space_group": "P4/mmm", "property": "orbital make-up of the electronic states", "method": {"name": "r²SCAN+rVV10, with Löwdin's projections of the states", "program": "our DFT code", "known_error": "In our tests on 61 crystals, our DFT code and VASP agreed within 0.05 eV on a centre and 1 point on a share nine times in ten, but another choice of orbitals often changes a share by 10 to 60% of itself, and typically moves a centre by 0.1 eV, or by 0.3 for an early metal's d and 0.7 for a metal's p."}, "notes": ["Our DFT code projects the states on free atoms' orbitals, made orthogonal by Löwdin's method, and our own script averages over energy, so counts and shares are approximate.", "A shell's centre is the mean energy of the middle 80% of its filled states, over all its element's atoms, and its marks are the means around their 10% and 90% points. Its count includes its share of the bonds, so a formally empty shell has one too.", "What a shell has below the lowest energy that is counted, as in the 2s bands of N, O and F, is left out, so its count can be short.", "Energies are from the Fermi level, and states are counted down to −12 eV, or −17 for Ba 5p and Sb 5s. A shell may have gaps between its marks, so its centre is a mean and needn't be a level. Weight in a distant band can pull a mark far out, and the centre too.", "Densities of states are of both spins, and are converged to about 5%, except beside narrow peaks and in dips. Those at the Fermi level are averaged over about 0.1 eV, so beside a steep edge they take in its tail.", "The rest of the states lies in shells that aren't named, such as most elements' outer s, or in no orbital, as between the atoms. Most metals' empty p shells aren't projected on, so their neighbours' counts and shares take in part of that weight.", "The empty d shell of Ba is projected on for the shares, and not for the counts.", "The d shell of Ba is wide enough to take in part of the neighbours' states, so its weight at the Fermi level can be too high.", "These states are calculated without spin–orbit coupling, which would split Ba 5p and Sb 5p."], "values": {"filled_shells": {"Ba 5p": {"electrons_per_atom": 6.0, "centre_eV": -13.37, "lower_mark_eV": -14.0, "upper_mark_eV": -12.8}, "Rh 4d": {"electrons_per_atom": 7.9, "centre_eV": -2.21, "lower_mark_eV": -5.1, "upper_mark_eV": -0.9}, "Sb 5s": {"electrons_per_atom": 1.8, "centre_eV": -8.39, "lower_mark_eV": -9.3, "upper_mark_eV": -7.5}, "Sb 5p": {"electrons_per_atom": 4.4, "centre_eV": -1.52, "lower_mark_eV": -2.5, "upper_mark_eV": -0.4}, "N 2p": {"electrons_per_atom": 4.1, "centre_eV": -3.88, "lower_mark_eV": -6.1, "upper_mark_eV": -1.3}}, "states_at_the_fermi_level_per_eV_per_atom": 0.38, "mean_states_per_eV_per_atom_in_ranges_from_the_fermi_level": {"−1.5 to 0 eV": 0.74, "−0.3 to 0 eV": 0.4, "0 to 0.3 eV": 0.35, "0 to 1.5 eV": 0.31}, "shares_at_the_fermi_level_percent": {"Sb 5p": 33, "Rh 4d": 29, "N 2p": 17, "Ba 5d": 15, "Sb 5s": 1, "the rest": 6}, "states_at_the_fermi_level_per_eV_per_atom_of_its_element": {"Ba 5d": 0.14, "Rh 4d": 0.55, "Sb 5s": 0.016, "Sb 5p": 0.62, "N 2p": 0.32}}, "structure": {"cell": {"a": 6.029, "c": 3.723}, "sites": [["Ba", "2e", 0, 0.5, 0.5], ["Rh", "1a", 0, 0, 0], ["Sb", "1c", 0.5, 0.5, 0], ["N", "1b", 0, 0, 0.5]], "relaxed_in": "r²SCAN+rVV10", "starting_structure": "a calculated one from the Alexandria database"}, "ground_state": {"method": "r²SCAN+rVV10", "program": "our DFT code", "energy_above_hull_meV_per_atom": 99, "magnetic_order": "none"}, "notes_on_the_results": {"notes": ["Within 1.5 eV of the Fermi level the density of states, per eV and atom and averaged over about 0.1 eV, is highest (1.56) at the lower end of that range. Within 1.5 eV of the Fermi level it is lowest (0.26) at +0.50 eV."]}, "run_times": {"this_property": ["Our DFT code, r²SCAN+rVV10 single point with density of states, 2 runs (5 atoms, 360 k-points, 2,178-point k-mesh for the density of states): 27 to 35 s each on 4 vCPUs (AMD EPYC).", "Of these, the runs added for the analysis of the shells (methods run: r²SCAN+rVV10) used 1.8 vCPU-minutes.", "Of these, the runs added for the analysis of the Fermi level (methods run: r²SCAN+rVV10) used 2.3 vCPU-minutes.", "A calculation may also rest on runs that weren't added for it."]}}